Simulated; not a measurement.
{"formula": "Rb5Pu2F12", "space_group": "C2/m", "property": "magnetic ground state among collinear orders", "method": {"name": "r²SCAN", "program": "dft", "known_error": "On compounds of Ce, Yb and the actinides in our tests, it told rightly whether a magnet has a net moment or is an antiferromagnet in 29 of 41, and gave moments to 30 of 43 that have no magnetic order."}, "notes": ["The moments are spins alone, and a site's is that within a sphere whose radius is about 0.4 of its atom's shortest bond.", "The values with spin–orbit coupling rest on a further run, with no atom moved and the spins started along c. All the others leave it out. A small change in an actinide's spin doesn't show that the coupling matters little.", "The polarisation is averaged over about 0.1 eV.", "A partly filled 5f shell has several states in r²SCAN, and a calculation can end in one that is up to 0.1 eV per atom above the lowest, with another gap and another ranking of the magnetic orders.", "The moments on plutonium are the spins alone, without the orbital moment, which opposes the spin and is usually as large or larger. The real moments on plutonium, and their order, may be quite different, or they may vanish.", "r²SCAN can give a metal moments that are too large, or that the real one lacks, and can choose the wrong order."], "caution": "Some of these results are doubtful; see the notes after them.", "structure": {"cell": {"a": 13.956, "b": 8.083, "c": 7.785, "beta": 120.7}, "sites": [["Rb", "2a", 0, 0, 0], ["Rb", "4i", 0.2683, 0, 0.5108], ["Rb", "4i", 0.2979, 0, 0.9807], ["Pu", "4h", 0, 0.2474, 0.5], ["F", "4i", 0.0758, 0, 0.6892], ["F", "4i", 0.4978, 0, 0.337], ["F", "8j", 0.0856, 0.2113, 0.3222], ["F", "8j", 0.1843, 0.2874, 0.7291]], "relaxed_in": "r²SCAN", "starting_structure": "a calculated one from the Alexandria database"}, "values": {"magnetic_order": "ferromagnetic", "kind_of_order_is_decided_in_this_method": false, "net_moment_μB_per_formula_unit": 9.0, "magnetisation_T": 0.28, "site_moments_μB": {"Pu": 3.99}, "spin_polarisation_at_fermi_level_percent": 100, "whole_band_gap_of_the_insulating_spin_eV": 5.96, "with_spin_orbit": {"sizes_of_spin_moments_μB": {"Pu": 3.83}, "net_spin_moment_μB_per_formula_unit": 8.68}, "without_it_on_the_same_k_points": {"sizes_of_spin_moments_μB": {"Pu": 3.99}, "net_spin_moment_μB_per_formula_unit": 9.0}, "list_of_orders_from_another_structure_or_filling": [{"order": "spins opposed in none of the Pu–Pu pairs at 4.01 Å, all at 4.07 Å, half at 6.97 Å and half at 7.32 Å", "energy_meV_per_magnetic_atom": -56}, {"order": "spins opposed in all of the Pu–Pu pairs at 4.01 Å, none at 4.07 Å, half at 6.97 Å and half at 7.32 Å", "energy_meV_per_magnetic_atom": -51}, {"order": "spins opposed in none of the Pu–Pu pairs at 4.01 Å, none at 4.07 Å, all at 6.97 Å and all at 7.32 Å", "energy_meV_per_magnetic_atom": -50}, {"order": "spins opposed in all of the Pu–Pu pairs at 4.01 Å, all at 4.07 Å, none at 6.97 Å and none at 7.32 Å", "energy_meV_per_magnetic_atom": -37}, {"order": "parallel spins", "energy_meV_per_magnetic_atom": 0}]}, "ground_state": {"method": "r²SCAN", "program": "dft", "energy_above_hull_meV_per_atom": 15}, "notes_on_the_results": {"notes": ["By their coarse meshes of k-points, the list's energies can be several meV off.", "The magnetic order is undecided, since the lowest states are too close to rank with confidence. One of them has opposed spins and no net moment, and the values are for another.", "This is the lowest state found from ten collinear starts. The list's distances and energies, per Pu, are from rougher runs with fewer k-points, on the structure to which parallel spins first relaxed. With the two compared states relaxed and with the full k-points, the best other state lies 0.2 meV per Pu higher. The list leaves out further states, from −23 up.", "Parallel spins gain 61 meV per Pu by a distortion that changes the crystal's symmetry, to which an opposed order led, and the comparison allows for that. Much of that gain may come from another filling of the f orbitals, and not from the atoms' moves.", "A distortion to a lower symmetry strains the crystal by up to 0.3% and shifts atoms by up to 0.02 Å, which is averaged out in the structure that is given.", "The list is from before parallel spins gained 61 meV per Pu, so its differences hold much of that gain, and aren't couplings of the spins.", "It is a half-metal, with its gap in the minority spin. r²SCAN puts the filled 5f levels of plutonium too high and the empty ones too low, which can close a gap, and then makes its magnetic order and spin polarisation unreliable. Such salts are usually insulators, so the real crystal may well have a gap."]}}